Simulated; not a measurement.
{"formula": "MgAl2S4", "space_group": "Pnma", "property": "point defect", "of": {"defect": "Mg vacancy"}, "method": {"name": "HSE06 supercell at one k-point, with the atoms held where r²SCAN left them after a search in PBEsol, and corrected for its size", "program": "VASP 6.6.1, with our DFT code for the band gap and the permittivities, and pydefect 0.10.1 for the correction", "known_error": "This sort of defect wasn't checked systematically, but donors' levels deeper than 0.1 eV were 0.3 eV from measured ones on average, and anion vacancies' 0.5 eV; it binds localised holes less deeply than our study in r²SCAN, by up to 2 eV in the widest gaps."}, "notes": ["Charges from +4 to −2 were calculated, in a supercell of 112 atoms whose images lie 13.9 Å apart. There, at one mean-value k-point, away from Γ, VASP relaxed 55 defect structures with PBEsol, and then, with r²SCAN, the best at each charge that the defect held. A relaxation stops, often at its first step in the second functional, once it is predicted to gain under 4 meV more in the first or 8 meV in the second, and that gain is counted. One that runs out of steps may have up to 50 meV left. The size correction (after Kumagai and Oba) uses a static permittivity of 9.3 to 10.1 by axis.", "The remaining notes are on the crystal's structure and ground state.", "The gap in r²SCAN is typically 20 to 30% too narrow, by our tests."], "caution": "Some of these results are doubtful; see the notes after them.", "structure": {"cell": {"a": 12.549, "b": 7.234, "c": 5.925}, "sites": [["Mg", "4c", 0.2347, 0.25, 0.4979], ["Al", "4a", 0, 0, 0], ["Al", "4c", 0.4149, 0.25, 0.91], ["S", "4c", 0.0739, 0.25, 0.7711], ["S", "4c", 0.4158, 0.25, 0.2868], ["S", "8d", 0.158, 0.5048, 0.2396]], "relaxed_in": "r²SCAN", "starting_structure": "a measured one from the Crystallography Open Database"}, "values": {"stable_charges": null, "transition_levels": null}, "ground_state": {"method": "r²SCAN", "program": "our DFT code", "energy_above_hull_meV_per_atom": 0, "magnetic_order": "none"}, "notes_on_the_results": {"notes": ["VASP then ran HSE06 on eight of the defect's structures and on the perfect cell, with the atoms held. Those are the states that were stable in r²SCAN or might become so, and the hybrid hasn't tested any other charge. The valence-band top is the perfect cell's highest level, moved by r²SCAN's step from its k-point to the true top, and the gap of 4.1 eV is HSE06's by our DFT code.", "Its levels in HSE06 aren't settled, since not every run finished soundly.", "Counting from the valence-band top, the study from r²SCAN's energies, in the same gap, has (+4/+2) at 0.34 eV; (+2/0) at 1.01 eV; (0/−1) unsettled at 1.08 eV; (−1/−2) at 1.51 eV. That study's energy at a charge of −1 isn't plain r²SCAN's, whose self-interaction tends to spread a carrier. The trapped hole's energy is taken from its orbital, as calculated in the same structure without that carrier.", "These further numbers aren't settled. By HSE06's own states, at +4, +3, +2, +1, 0, −1 and −2, (+4/+2) lies 0.24 eV above the valence-band top, (+2/0) lies 1.05 eV above the valence-band top, the metastable (−1/−2) lies 1.11 eV above the valence-band top and (0/−2) lies 1.32 eV above the valence-band top.", "The remaining notes are on the crystal's structure and ground state.", "Only estimates put some other structures of this formula higher, so one may still be lower. They rest on stored DFT results in ABINIT's r²SCAN, shifted by a fit to the scale of our DFT code's r²SCAN. Only the shift depends on structures that a learned potential relaxed."]}, "run_times": {"this_property": ["Our DFT code, r²SCAN single point (28 atoms, 16 k-points): 13 s on 4 vCPUs (AMD EPYC).", "Our DFT code, HSE06 single point with band energies (28 atoms, 18 k-points, bands at 4 k-points): 3.2 min on 16 vCPUs (AMD EPYC).", "Our DFT code, r²SCAN single point with band energies (28 atoms, 40 k-points, bands at 4 k-points): 18 s on 4 vCPUs (AMD EPYC).", "Our DFT code, r²SCAN DFPT Γ-point phonons, permittivity and Born charges with their ground state (28 atoms, 16 k-points, further k-points of its own for the field's response): 67 s on 16 vCPUs (AMD EPYC).", "pydefect, finite-size charge corrections, 65 runs: 2 to 5 s each on 4 vCPUs, summing to 2.7 min.", "Its runs, timed or not, include those on the perfect crystal, and the semilocal search for the defect's structures."]}}